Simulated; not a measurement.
{"material": "Pt(001) on IrO₂(101) (rutile structure)", "family": "metal films on metallic oxides", "design": {"metal": "Pt(001)", "substrate": "IrO2(101)"}, "interface": "Pt(001) on IrO₂(101) (rutile structure)", "metal_structure": "fcc", "model": "A clean film on a clean face, at 0 K. It is strained to a common cell with at least six of its atoms to a layer, and never to a smaller one or a multiple of that, even where the two lattices match, so it usually meets the face at many different sites. The work of adhesion is the work to part them, or twice the metal's surface energy if that is less. The contact angle follows from it by the Young–Dupré equation.", "method": "r²SCAN+rVV10 with PAW at 450 eV, in the DFT code. The learned potential PET-MAD searched for the face's reconstruction and the film's placing, and DFT relaxed the lowest that it found, with the ceramic's lower half held and the film's outer layers rigid. There is no dipole correction. Each material's crystal and surface energy, and an insulator's band edges, were calculated once beforehand, and aren't among this design's timed runs.", "check_against_measurements": {"summary": "No measurement of wetting was found for these crystals, so the values are unchecked. On insulating oxides and halides, the same method's changes were 0.73 J/m² off, against 0.84 for predicting none.", "properties": {}}, "known_limit": "There is no Hubbard U, and no spin unless the metal is a magnet, so the oxide's metal ions at the cut face may be poorly described.", "caution": "Some of these results are doubtful; see the notes after them.", "work_of_adhesion_J_per_m2": 2.64, "work_to_part_J_per_m2": 2.64, "work_to_part_before_sides_relax_J_per_m2": 3.31, "work_to_part_by_PET_MAD_J_per_m2": 2.01, "given_back_as_sides_relax_J_per_m2": {"film": 0.19, "ceramic": 0.47}, "contact_angle_degrees": 87, "metal_surface_energy_J_per_m2": 2.5, "ceramic_surface_energy_mean_of_both_faces_J_per_m2": 2.29, "first_layer_above_highest_ceramic_atom_angstrom": 1.69, "first_layer_to_nearest_ceramic_atom": {"Pt–O": {"least_angstrom": 2.0, "mean_angstrom": 2.26, "film_atoms": 10, "film_atoms_near_the_least": 8, "near_means_within_angstrom": 0.35}, "Pt–Ir": {"least_angstrom": 2.62, "mean_angstrom": 2.85, "film_atoms": 10, "film_atoms_near_the_least": 6, "near_means_within_angstrom": 0.35}}, "in_the_top_angstrom_of_a_cell_of_the_bare_face": "2 O and 2 Ir", "area_angstrom2": 73.5, "film_principal_strains": [-0.0136, -0.0331], "angle_as_laid_between_film_shortest_in_plane_bond_and_face_shortest_repeat_degrees": 0.0, "k_mesh": [5, 2, 1], "crystals": ["IrO₂ is indexed in P42/mnm, with a = 4.473 Å, c = 3.159 Å, as DFT relaxed it. It started from the Crystallography Open Database's entry 2101854, which PET-MAD relaxed first."], "structure_relaxed_by_PET_MAD": {"cell_angstrom": [[-5.476, 0.0, 0.0], [0.0, -13.419, 0.0], [0.0, 0.0, 28.161]], "elements": ["O", "O", "O", "O", "O", "O", "Ir", "Ir", "Ir", "Ir", "Ir", "Ir", "O", "O", "O", "O", "O", "O", "O", "O", "O", "O", "O", "O", "Ir", "Ir", "Ir", "Ir", "Ir", "Ir", "O", "O", "O", "O", "O", "O", "O", "O", "O", "O", "O", "O", "Ir", "Ir", "Ir", "Ir", "Ir", "Ir", "O", "O", "O", "O", "O", "O", "O", "O", "O", "O", "O", "O", "Ir", "Ir", "Ir", "Ir", "Ir", "Ir", "O", "O", "O", "O", "O", "O", "Pt", "Pt", "Pt", "Pt", "Pt", "Pt", "Pt", "Pt", "Pt", "Pt", "Pt", "Pt", "Pt", "Pt", "Pt", "Pt", "Pt", "Pt", "Pt", "Pt", "Pt", "Pt", "Pt", "Pt", "Pt", "Pt", "Pt", "Pt", "Pt", "Pt", "Pt", "Pt", "Pt", "Pt", "Pt", "Pt", "Pt", "Pt", "Pt", "Pt"], "positions_angstrom": [[-4.79, -5.831, 5.5], [-4.79, -1.358, 5.5], [-4.79, -10.304, 5.5], [-2.052, -5.352, 5.5], [-2.052, -0.879, 5.5], [-2.052, -9.825, 5.5], [-3.577, -9.051, 6.265], [-3.577, -4.578, 6.265], [-3.577, -0.105, 6.265], [-0.839, -6.605, 6.265], [-0.839, -2.132, 6.265], [-0.839, -11.079, 6.265], [-2.476, -7.586, 7.021], [-2.476, -3.113, 7.021], [-2.476, -12.059, 7.021], [-5.214, -8.07, 7.021], [-5.214, -3.597, 7.021], [-5.214, -12.544, 7.021], [-1.123, -5.862, 8.056], [-1.123, -1.388, 8.056], [-1.123, -10.335, 8.056], [-3.861, -5.322, 8.056], [-3.861, -0.848, 8.056], [-3.861, -9.795, 8.056], [-5.468, -8.925, 8.81], [-5.468, -4.452, 8.81], [-5.468, -13.399, 8.81], [-2.73, -6.731, 8.81], [-2.73, -2.258, 8.81], [-2.73, -11.204, 8.81], [-4.339, -7.565, 9.618], [-4.339, -3.092, 9.618], [-4.339, -12.038, 9.618], [-1.601, -8.091, 9.618], [-1.601, -3.618, 9.618], [-1.601, -12.564, 9.618], [-2.915, -5.88, 10.621], [-2.926, -1.404, 10.625], [-2.922, -10.343, 10.619], [-0.177, -5.304, 10.621], [-0.184, -0.841, 10.62], [-0.188, -9.78, 10.625], [-1.817, -8.941, 11.415], [-1.801, -4.477, 11.412], [-1.804, -0.006, 11.414], [-4.539, -6.705, 11.412], [-4.554, -2.241, 11.414], [-4.541, -11.177, 11.414], [-0.734, -7.493, 12.147], [-0.725, -3.046, 12.154], [-0.699, -12.012, 12.168], [-3.462, -8.134, 12.158], [-3.471, -3.688, 12.149], [-3.437, -12.589, 12.17], [-4.701, -5.922, 13.255], [-4.73, -1.433, 13.242], [-4.712, -10.349, 13.25], [-1.964, -5.26, 13.256], [-1.974, -0.836, 13.25], [-1.992, -9.754, 13.242], [-3.622, -8.942, 14.061], [-3.643, -4.449, 14.014], [-3.6, -13.448, 14.023], [-0.903, -6.735, 14.012], [-0.884, -2.245, 14.058], [-0.861, -11.156, 14.021], [-2.573, -7.442, 14.696], [-2.576, -2.996, 14.844], [-2.492, -12.005, 14.726], [-5.313, -8.184, 14.846], [-5.319, -3.749, 14.695], [-5.234, -12.601, 14.727], [-3.166, -9.648, 16.515], [-2.876, -6.972, 16.619], [-2.865, -4.331, 16.532], [-0.432, -1.54, 16.514], [-2.801, -12.293, 16.701], [-5.95, -9.746, 16.243], [-5.591, -6.858, 16.534], [-5.626, -4.213, 16.618], [-3.215, -1.448, 16.244], [-5.538, -12.312, 16.704], [-4.1, -10.967, 18.71], [-4.199, -8.287, 18.634], [-3.981, -5.597, 18.621], [-4.175, -2.91, 18.631], [-4.08, -0.272, 18.586], [-1.341, -10.923, 18.589], [-1.435, -8.287, 18.629], [-1.243, -5.598, 18.624], [-1.463, -2.908, 18.634], [-1.363, -0.228, 18.71], [-2.687, -9.625, 20.698], [-2.687, -6.941, 20.698], [-2.687, -4.257, 20.698], [-2.687, -1.573, 20.698], [-2.687, -12.309, 20.698], [-5.425, -9.625, 20.698], [-5.425, -6.941, 20.698], [-5.425, -4.257, 20.698], [-5.425, -1.573, 20.698], [-5.425, -12.309, 20.698], [-4.056, -10.967, 22.661], [-4.056, -8.283, 22.661], [-4.056, -5.599, 22.661], [-4.056, -2.915, 22.661], [-4.056, -0.232, 22.661], [-1.318, -10.967, 22.661], [-1.318, -8.283, 22.661], [-1.318, -5.599, 22.661], [-1.318, -2.915, 22.661], [-1.318, -0.232, 22.661]]}, "structure_relaxed_by_DFT": {"cell_angstrom": [[-5.476, 0.0, 0.0], [0.0, -13.419, 0.0], [0.0, 0.0, 28.161]], "elements": ["O", "O", "O", "O", "O", "O", "Ir", "Ir", "Ir", "Ir", "Ir", "Ir", "O", "O", "O", "O", "O", "O", "O", "O", "O", "O", "O", "O", "Ir", "Ir", "Ir", "Ir", "Ir", "Ir", "O", "O", "O", "O", "O", "O", "O", "O", "O", "O", "O", "O", "Ir", "Ir", "Ir", "Ir", "Ir", "Ir", "O", "O", "O", "O", "O", "O", "O", "O", "O", "O", "O", "O", "Ir", "Ir", "Ir", "Ir", "Ir", "Ir", "O", "O", "O", "O", "O", "O", "Pt", "Pt", "Pt", "Pt", "Pt", "Pt", "Pt", "Pt", "Pt", "Pt", "Pt", "Pt", "Pt", "Pt", "Pt", "Pt", "Pt", "Pt", "Pt", "Pt", "Pt", "Pt", "Pt", "Pt", "Pt", "Pt", "Pt", "Pt", "Pt", "Pt", "Pt", "Pt", "Pt", "Pt", "Pt", "Pt", "Pt", "Pt", "Pt", "Pt"], "positions_angstrom": [[-4.79, -5.831, 5.5], [-4.79, -1.358, 5.5], [-4.79, -10.304, 5.5], [-2.052, -5.352, 5.5], [-2.052, -0.879, 5.5], [-2.052, -9.825, 5.5], [-3.577, -9.051, 6.265], [-3.577, -4.578, 6.265], [-3.577, -0.105, 6.265], [-0.839, -6.605, 6.265], [-0.839, -2.132, 6.265], [-0.839, -11.079, 6.265], [-2.476, -7.586, 7.021], [-2.476, -3.113, 7.021], [-2.476, -12.059, 7.021], [-5.214, -8.07, 7.021], [-5.214, -3.597, 7.021], [-5.214, -12.544, 7.021], [-1.123, -5.862, 8.056], [-1.123, -1.388, 8.056], [-1.123, -10.335, 8.056], [-3.861, -5.322, 8.056], [-3.861, -0.848, 8.056], [-3.861, -9.795, 8.056], [-5.468, -8.925, 8.81], [-5.468, -4.452, 8.81], [-5.468, -13.399, 8.81], [-2.73, -6.731, 8.81], [-2.73, -2.258, 8.81], [-2.73, -11.204, 8.81], [-4.339, -7.565, 9.618], [-4.339, -3.092, 9.618], [-4.339, -12.038, 9.618], [-1.601, -8.091, 9.618], [-1.601, -3.618, 9.618], [-1.601, -12.564, 9.618], [-2.914, -5.883, 10.62], [-2.921, -1.408, 10.618], [-2.92, -10.349, 10.613], [-0.176, -5.3, 10.62], [-0.182, -0.834, 10.613], [-0.183, -9.775, 10.618], [-1.815, -8.945, 11.403], [-1.799, -4.471, 11.406], [-1.803, -0.006, 11.403], [-4.537, -6.712, 11.406], [-4.553, -2.238, 11.404], [-4.541, -11.177, 11.403], [-0.729, -7.505, 12.138], [-0.726, -3.04, 12.147], [-0.71, -12.0, 12.152], [-3.464, -8.143, 12.147], [-3.467, -3.679, 12.138], [-3.448, -12.603, 12.152], [-4.7, -5.929, 13.225], [-4.72, -1.442, 13.219], [-4.712, -10.34, 13.212], [-1.962, -5.255, 13.224], [-1.974, -0.842, 13.213], [-1.982, -9.741, 13.218], [-3.601, -8.946, 14.043], [-3.634, -4.46, 13.979], [-3.586, -13.46, 13.989], [-0.896, -6.723, 13.979], [-0.863, -2.237, 14.043], [-0.848, -11.142, 13.989], [-2.58, -7.425, 14.641], [-2.545, -3.017, 14.807], [-2.457, -12.034, 14.674], [-5.283, -8.166, 14.807], [-5.319, -3.759, 14.64], [-5.195, -12.567, 14.674], [-3.062, -9.625, 16.521], [-2.792, -6.952, 16.57], [-2.787, -4.31, 16.526], [-0.326, -1.56, 16.521], [-2.786, -12.264, 16.635], [-5.863, -9.736, 16.243], [-5.524, -6.876, 16.526], [-5.53, -4.233, 16.57], [-3.126, -1.45, 16.244], [-5.525, -12.343, 16.636], [-4.149, -10.966, 18.636], [-4.22, -8.284, 18.572], [-4.062, -5.592, 18.579], [-4.184, -2.898, 18.571], [-4.119, -0.268, 18.552], [-1.381, -10.92, 18.552], [-1.447, -8.29, 18.571], [-1.324, -5.596, 18.578], [-1.482, -2.904, 18.573], [-1.412, -0.221, 18.636], [-2.752, -9.62, 20.608], [-2.752, -6.937, 20.608], [-2.752, -4.253, 20.608], [-2.752, -1.569, 20.608], [-2.752, -12.304, 20.608], [-5.49, -9.62, 20.608], [-5.49, -6.937, 20.608], [-5.49, -4.253, 20.608], [-5.49, -1.569, 20.608], [-5.49, -12.304, 20.608], [-4.121, -10.962, 22.571], [-4.121, -8.279, 22.571], [-4.121, -5.595, 22.571], [-4.121, -2.911, 22.571], [-4.121, -0.227, 22.571], [-1.383, -10.962, 22.571], [-1.383, -8.279, 22.571], [-1.383, -5.595, 22.571], [-1.383, -2.911, 22.571], [-1.383, -0.227, 22.571]]}, "notes_on_the_results": {"warnings": ["The first layer's atoms have moved sideways against one another by 1.0 Å in rms, so that layer has turned or rearranged under the rest of the film, and the results are for that structure. In PET-MAD this placing takes 2.01 J/m² to part, against a median of 2.01 for all 16."]}, "run_times": ["search of a film's placings with PET-MAD (112 atoms): 152 s on 16 vCPUs (AMD EPYC).", "r²SCAN+rVV10 relaxation of a slab, 5 runs (40 to 112 atoms): 44 to 436 s each on 16 vCPUs (AMD EPYC, Intel Xeon)."]}